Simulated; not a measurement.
{"formula": "FrCuMgSe2", "space_group": "Cmme", "property": "electric field gradients and quadrupole couplings", "method": {"name": "r²SCAN+rVV10", "program": "dft", "known_error": "In our tests on 74 crystals, 83 quadrupole couplings of various elements lay typically 10% from the measured ones, and within 25% four times in five, though small ones can be far off."}, "notes": ["The gradients are for atoms at rest. Vzz is the tensor's principal value of largest size. A coupling is the size of eQVzz/h, for the isotope's tabulated quadrupole moment Q (Stone, IAEA, INDC(NDS)-0833, 2021).", "We haven't compared a gradient at Fr with measurement, so the known error doesn't cover it.", "The values leave out spin–orbit coupling.", "The remaining notes are on the crystal's structure and ground state.", "Nearly all the compounds of Fr from which the hull is built are copies of like elements' compounds, so a missing competing phase is likelier than usual.", "r²SCAN+rVV10 puts Cu's and Ag's filled d levels too high, so such a compound's gap is typically 0.6 to 1.1 eV too narrow, and can close."], "values": {"sites": {"Fr": {"Vzz_1e21_V_per_m2": 6.22, "asymmetry": 0.77}, "Cu": {"Vzz_1e21_V_per_m2": -9.57, "asymmetry": 0.37, "Vzz_axis": "towards a neighbouring Se", "isotope": "63Cu", "quadrupole_coupling_size_MHz": 50.9, "highest_NQR_line_MHz": 26.0}, "Mg": {"Vzz_1e21_V_per_m2": 0.63, "asymmetry": 0.55, "isotope": "25Mg", "quadrupole_coupling_size_MHz": 3.02, "highest_NQR_line_MHz": 0.861}, "Se": {"Vzz_1e21_V_per_m2": 5.64, "asymmetry": 0.62}}}, "structure": {"cell": {"a": 6.433, "b": 14.713, "c": 6.098}, "sites": [["Fr", "4g", 0, 0.25, 0.2301], ["Cu", "4c", 0, 0, 0], ["Mg", "4b", 0.25, 0, 0.5], ["Se", "8m", 0, 0.1027, 0.723]], "relaxed_in": "r²SCAN+rVV10", "starting_structure": "a guess, made by putting other elements into another crystal's structure, with its cell estimated from like compounds, by learned potentials and a fit to DFT's volumes"}, "ground_state": {"method": "r²SCAN+rVV10", "program": "dft", "energy_above_hull_meV_per_atom": 1, "magnetic_order": "none"}, "notes_on_the_results": {"notes": ["By Löwdin's projections, Cu's d orbitals hold 9.83 electrons, and dxy + dx²−y² − (dxz + dyz)/2 − dz² is +0.14, with z along the axis of Vzz. These counts move charge from anions to cations, so they compare only between sites with like neighbours, and to about 0.03 electron. A positive imbalance makes Vzz more positive, but uneven p orbitals, which aren't counted, often outweigh it."]}, "run_times": {"this_property": ["r²SCAN+rVV10 single point with electric field gradients (10 atoms, 144 k-points): 51 s on 4 vCPUs (Intel Xeon).", "r²SCAN+rVV10 single point (10 atoms, 144 k-points): 77 s on 4 vCPUs (Intel Xeon).", "Together these used 8.5 vCPU-minutes."]}}